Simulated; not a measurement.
{"formula": "TiO2", "space_group": "P4_2/mnm", "property": "point defect", "of": {"defect": "V on Ti's site"}, "method": {"name": "HSE06 supercell at one k-point, with the atoms relaxed from where r²SCAN left them after a search in PBEsol, and corrected for its size, with r²SCAN's changes of energy in a larger supercell of 192 atoms", "program": "VASP 6.6.1, with our DFT code for the band gap and the permittivities, and pydefect 0.10.1 for the correction", "known_error": "Twelve levels of V to Ni in five semiconductors, none an oxide or halide, lay 0.2 eV too near the valence band on average and up to 0.75; those tests had no larger supercell and no relaxation in the hybrid."}, "notes": ["Charges from +1 to −3 were calculated, in a supercell of 78 atoms whose images lie 9.7 Å apart. There, at one mean-value k-point, away from Γ, VASP relaxed 25 defect structures with PBEsol, and then, with r²SCAN, the best at each charge that the defect held. A relaxation stops, often at its first step in the second functional, once it is predicted to gain under 4 meV more in the first or 8 meV in the second, and that gain is counted. One that runs out of steps may have up to 50 meV left. The size correction (after Kumagai and Oba) uses a static permittivity of over 200.", "Only the nearest neighbours are listed, so longer bonds may be left out.", "In such a compound of Ti, HSE06's gap may be too wide as well as too narrow, and the levels' depths err with it.", "The remaining notes are on the crystal's structure and ground state.", "A real form can lie above another if it is made at high pressure or temperature. DFT can also misrank two forms, as r²SCAN puts rutile above anatase, and hcp Co above bcc.", "The gap in r²SCAN is typically 20 to 30% too narrow, by our tests."], "caution": "Some of these results are doubtful; see the notes after them.", "values": {"host_band_gap_eV": 3.4, "stable_charges": [1, 0, -1, -2], "transition_levels": [{"charges": "+1/0", "above_valence_band_eV": 1.53, "below_conduction_band_eV": 1.88}, {"charges": "0/-1", "above_valence_band_eV": 2.14, "below_conduction_band_eV": 1.27}, {"charges": "-1/-2", "above_valence_band_eV": 3.27, "below_conduction_band_eV": 0.14}]}, "structure": {"cell": {"a": 4.597, "c": 2.954}, "sites": [["Ti", "2a", 0, 0, 0], ["O", "4f", 0.3046, 0.3046, 0]], "relaxed_in": "r²SCAN", "starting_structure": "a measured one from the Crystallography Open Database"}, "ground_state": {"method": "r²SCAN", "program": "our DFT code", "energy_above_hull_meV_per_atom": 14, "magnetic_order": "none"}, "notes_on_the_results": {"notes": ["VASP then relaxed the perfect cell and five of the defect's structures in HSE06, on the same lattice. The perfect cell's atoms moved by up to 0.01 Å, which gained 0.03 eV, and the defect's structures were given the same moves beforehand. The valence-band top is the perfect cell's highest level, moved by r²SCAN's step from its k-point to the true top. The gap of 3.40 eV is HSE06's by our DFT code on r²SCAN's structure, plus the 0.02 eV by which relaxing widened it at the cell's k-point.", "With r²SCAN, VASP also relaxed the states that are stable or nearly so in a larger supercell, of 192 atoms whose images lie 13.0 Å apart, and corrected them likewise. That changed their energies by +0.04 eV at +1, −0.02 eV at 0, +0.03 eV at −1 and +0.06 eV at −2. HSE06 wasn't run in that cell, and its energies at those charges are given the same changes.", "As the Fermi level rises through the gap, the defect's charge goes from +1 to 0, then −1, then −2. (+1/0) lies 1.53 eV above the valence-band top and 1.88 eV below the conduction-band bottom. (0/−1) lies 2.14 eV above the valence-band top and 1.27 eV below the conduction-band bottom. (−1/−2) lies 3.27 eV above the valence-band top and 0.14 eV below the conduction-band bottom.", "Counting from the valence-band top, the study from r²SCAN's energies, in HSE06's gap of 3.38 eV on r²SCAN's structure, has (+1/0) at 1.82 eV; (0/−1) at 2.31 eV; (−1/−2) at 2.86 eV. That study's figures are by VASP.", "At a charge of +1, it has 5 O at 1.72 to 2.02 Å, where Ti had 6 O at 1.94 to 1.99 Å, and lies 0.3 Å off the site. At a charge of 0, with one unpaired electron and 89% of the atoms' spin on one V, it has 6 O at 1.76 to 2.10 Å, where Ti had 6 O at 1.94 to 1.99 Å. At a charge of −1, with two unpaired electrons and 92% of the atoms' spin on one V, it has 6 O at 2.00 to 2.03 Å, where Ti had 6 O at 1.94 to 1.99 Å. At a charge of −2, with three unpaired electrons and 77% of the atoms' spin on one V, it has 6 O at 2.05 Å, where Ti had 6 O at 1.94 to 1.99 Å.", "In HSE06 some of the charge is in a band at a charge of −3, so that state is left out.", "The defect's own relaxation in HSE06 gained 0.23 eV at +1, 0.02 eV at 0, 0.03 eV at −1 and 0.15 eV at −2.", "No figures are given for its capture of an electron at a charge of +1, since this study doesn't settle them.", "Where V has a partly filled d or f shell, its levels are less sure, since its starting structures and spins are r²SCAN's, and a hybrid too can misplace such a shell. That near the conduction-band bottom, and at so high a charge, (−1/−2) may not lie in the gap at all, given the error of the correction for the cell's size.", "At least one of VASP's SCFs in the hybrid diverged. Our script discards such an SCF and tries again, with gentler mixing or else by direct minimisation (ALGO = All), which the inputs here may not show. A retry can fail too, or end in an electronic state that isn't the lowest.", "The remaining notes are on the crystal's structure and ground state.", "The crystal lies 14 meV per atom above another structure of this formula, a measured one (COD 7206075) in space group I4_1/amd."]}, "run_times": {"this_property": ["Our DFT code, r²SCAN single point (6 atoms, 144 k-points): 5 s on 4 vCPUs (AMD EPYC).", "Our DFT code, HSE06 single point with band energies (6 atoms, 200 k-points, bands at 3 k-points): 17 s on 16 vCPUs (AMD EPYC).", "Our DFT code, r²SCAN single point with band energies (6 atoms, 490 k-points, bands at 4 k-points): 9 s on 4 vCPUs (Intel Xeon).", "Our DFT code, r²SCAN DFPT Γ-point phonons, permittivity and Born charges with their ground state (6 atoms, 216 k-points, 216-point k-mesh for the density and further k-points of its own for the field's response): 23 s on 4 vCPUs (AMD EPYC).", "Our DFT code, r²SCAN DFPT Γ-point phonons with their ground state (6 atoms, 882 k-points): 14 s on 16 vCPUs (AMD EPYC).", "pydefect, finite-size charge corrections, 34 runs: 2 to 3 s each on 4 vCPUs, summing to 78 s.", "Its runs, timed or not, include those on the perfect crystal, and the semilocal search for the defect's structures."]}}